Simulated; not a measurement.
{"formula": "MgAl2Te3Se", "space_group": "P1", "property": "electronic permittivity and Born charges", "method": {"name": "HSE06 perturbation theory, with the ions held, on the structure from r²SCAN+rVV10", "program": "dft", "known_error": "In our tests of HSE06 on 19 crystals without moments, the electronic permittivity was typically 2% from the measured one, and at worst 35% too low."}, "notes": ["The indices and the reflectance, at normal incidence, hold well below the gap and above the vibrations, and the polarisability is by Clausius and Mossotti's relation. A single permittivity is a mean over directions, and the single index and the reflectance follow from the mean electronic permittivity. The principal indices are listed lowest first, and the birefringence is their spread.", "Tensors have x along a and y in the plane of a and b, and a Born tensor is that of the atom at its site's listed position, with a row for each direction of the field. An element's sites are numbered in the structure's order.", "The structure's stability wasn't tested in HSE06.", "The values leave out spin–orbit coupling.", "The remaining notes are on the crystal's structure and ground state.", "The gap in r²SCAN+rVV10 is typically 20 to 30% too narrow, by our tests.", "With spin–orbit coupling a gap in r²SCAN+rVV10 is usually too narrow, so it needn't be nearer the real one than the gap without."], "values": {"electronic_permittivity": 5.99, "refractive_index": 2.45, "principal_refractive_indices": [2.427, 2.442, 2.475], "birefringence": 0.048, "reflectance_below_the_gap": 0.176, "electronic_polarisability_Å3_per_formula_unit": 31.8, "electronic_permittivity_tensor": [[5.96, 0.01, -0.01], [0.01, 5.91, 0.07], [-0.01, 0.07, 6.1]], "born_charges_e": [{"site": "Mg", "mean": 2.05, "tensor": [[2.1, -0.3, -0.03], [0.28, 2.22, 0], [-0.04, -0.05, 1.82]]}, {"site": "Al1", "mean": 2.45, "tensor": [[2.44, 0.5, -0.02], [-0.55, 2.33, 0.03], [0.09, 0.04, 2.59]]}, {"site": "Al2", "mean": 2.41, "tensor": [[2.29, -0.31, 0.01], [0.33, 2.31, -0.04], [0.01, 0.02, 2.63]]}, {"site": "Te1", "mean": -1.63, "tensor": [[-1.79, -0.29, -0.4], [-0.33, -1.47, 0.24], [-0.47, 0.33, -1.63]]}, {"site": "Te2", "mean": -1.62, "tensor": [[-1.46, 0.33, -0.44], [0.31, -1.76, -0.47], [-0.4, -0.42, -1.63]]}, {"site": "Te3", "mean": -1.64, "tensor": [[-1.45, 0.38, 0.27], [0.29, -1.78, 0.51], [0.22, 0.4, -1.68]]}, {"site": "Se", "mean": -2.03, "tensor": [[-2.14, -0.3, 0.6], [-0.33, -1.85, -0.28], [0.59, -0.32, -2.09]]}]}, "structure": {"cell": {"a": 6.065, "b": 6.126, "c": 7.12, "alpha": 115.15, "beta": 113.92, "gamma": 90.99}, "sites": [["Mg", "1a", 0, 0, 0], ["Al", "1a", 0.5259, 0.5261, 0.0039], ["Al", "1a", 0.7603, 0.286, 0.5198], ["Te", "1a", 0.1463, 0.1438, 0.7357], ["Te", "1a", 0.4037, 0.8854, 0.2825], ["Te", "1a", 0.9043, 0.4293, 0.2813], ["Se", "1a", 0.6249, 0.6222, 0.7473]], "relaxed_in": "r²SCAN+rVV10", "starting_structure": "a calculated one from the Open Quantum Materials Database"}, "ground_state": {"method": "r²SCAN+rVV10", "program": "dft", "energy_above_hull_meV_per_atom": 10, "magnetic_order": "none"}, "run_times": {"this_property": ["HSE06 single point (7 atoms, 3×3×3 k-mesh): 15 s on 16 vCPUs (AMD EPYC).", "HSE06 DFPT permittivity and Born charges with their ground state (7 atoms, 3×3×3 k-mesh, further k-points of its own for the field's response): 4.4 min on 16 vCPUs (AMD EPYC).", "Together these used 74 vCPU-minutes."]}}